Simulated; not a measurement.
{"fragment": "AlHI2", "formula": "AlHI2", "face": "D0₂₃-ZrAl₃(110)", "about": "Part of a network of reactions for the thermal atomic layer deposition of ZrAl3 on itself. The slab was cut from the crystal at rev-vdW-DF2's lattice (a = 4.007, c = 17.296 Å), and is 8.6 Å thick, with its lowest 57% of atoms held and Al outermost. In rev-vdW-DF2 it had the lowest surface energy of 26 endings of 5 low-index faces that aren't polar, each in its smallest cell, at chemical potentials midway between those of the film's equilibria with its two neighbouring solids. In rev-vdW-DF2's tests of this slab with Cl, CO and an adatom, a finer k-mesh than the energies' moved an energy of adsorption by up to 0.03 eV (1.9%), a wider cell (where the site was the same) by 0.01 eV (0.7%), and more held layers by 0.05 eV (3.6%), where the percentages are of those energies' mean size. The film is taken to be this form of the crystal, though it may grow in another, or be amorphous.", "method": "Plane-wave PAW DFT. rev-vdW-DF2 made the structures and vibrations, from starts that learned potentials proposed, and r²SCAN+rVV10, optB88-vdW and RPBE are single points on those structures. optB88-vdW is close kin to rev-vdW-DF2, so their agreement shows little, and RPBE has no dispersion, so it binds large fragments too weakly. A star marks what is adsorbed. Each fragment is alone in its cell on a clean face, where a film that grows is crowded and rough. Energies are electronic, with no zero-point energy unless they say so. The slab is Al66Zr18, with its lowest 48 atoms held, in a cell of 1.47 nm² by 25 Å, with a dipole correction. Its k-mesh is 2×2 shifted for structures and 3×3 shifted for energies, which are extrapolated from a Gaussian smearing of 0.2 eV. Each energy had a search for lower electronic states. rev-vdW-DF2's also tested for a magnet, and the other methods have spin only where it found one. Free molecules and solids were relaxed in rev-vdW-DF2 too, in cells and meshes of their own, and each method has one cutoff for them and the slab. Atoms count as bonded within 1.22 times the sum of their covalent radii plus 0.1 Å, and hollows of different stacking aren't told apart. Wavenumbers are with the slab held still, so by the reduced mass the stretch of a bond to one of its atoms is too low, by up to about half where that atom is much the lighter.", "search": "The learned potential PET-MAD relaxed 112 starts, which were made by docking it at random sites. It then tried 64 changes to the lowest. Another learned potential relaxed 144 more starts. DFT relaxed 4 of the proposed structures.", "known_errors": ["Against 9 binding energies of H, O and small molecules on Ru, Rh and Ir, derived from measurements, the mean absolute error was 0.33 eV (29% of the mean size) in rev-vdW-DF2, 0.49 (43%) in r²SCAN+rVV10, 0.33 (29%) in optB88-vdW and 0.29 (25%) in RPBE. In rev-vdW-DF2, all of them were too strong. RPBE's error is mostly that of NH₃ and two alkanes, which it binds too weakly or not at all. In rev-vdW-DF2, 7 differences between them of over 0.2 eV (0.61 on average) were 25% off, and 100% had the right sign. So rev-vdW-DF2 missed our pass mark (0.2 eV and 25%, with differences under 50% off and 85% right in sign). Trends between faces are barely tested. No measured case had a halogen, a precursor or a large ligand, or was on Mo or a compound.", "In all 26 whole reactions that were checked against tabulated enthalpies (of metal halides, carbonyls and RuO₄), all four methods put the way from the gaseous precursor to the film too far uphill, by a mean 1.6 to 1.9 eV a molecule (47% to 57% of the mean size). Their spread doesn't show this error, and how it's shared among the steps is unknown.", "A random 75 early fragments were searched again, about three times as hard and from another seed. In rev-vdW-DF2 that found a state over 0.1 eV lower (3% of a mean formation energy) in 6 of them, by at most 0.8 eV. The larger ones among them had had about 50 to 65 starts on PET-MAD, where later ones have 112."], "first_starts_that_became_something_else_on_PET-MAD": {"AlHI* + I*": 23, "AlI2* + H*": 9, "AlI* + H* + I*": 2}, "adsorption_energy_eV": {"reaction": "AlHI2(g) → AlHI2*", "rev-vdW-DF2": -2.57, "r²SCAN+rVV10": -2.75, "optB88-vdW": -2.51, "RPBE": -1.77, "range": "0.98 eV, 41% of their mean size (0.24 eV without RPBE)", "signs": "agree"}, "formation_energy_eV": {"reaction": "Al(solid) + 2 HI(g) → AlHI2* + 0.5 H2(g)", "rev-vdW-DF2": -4.0, "r²SCAN+rVV10": -4.2, "optB88-vdW": -4.15, "RPBE": -3.22, "range": "0.98 eV, 25% of their mean size (0.20 eV without RPBE)", "signs": "agree"}, "desorption": {"about": "Whole, by detailed balance with an ideal gas, assuming that every collision sticks with no barrier, on 15 sites a nm². It may react sooner. The adsorbate's atoms vibrate harmonically on a rigid slab, with imaginary modes and those under 50 cm⁻¹ raised to that, which understates the entropy of what is loosely bound.", "°C": [200, 300, 400], "rev-vdW-DF2_zero_point_change_on_adsorbing_eV": 0.02, "free_energy_of_adsorption_at_10_Pa_eV": {"rev-vdW-DF2": [-1.2, -0.93, -0.66], "r²SCAN+rVV10": [-1.38, -1.11, -0.84], "optB88-vdW": [-1.14, -0.87, -0.6], "RPBE": [-0.4, -0.13, 0.14]}, "log10_rate_constant_per_s": {"rev-vdW-DF2": [-9.1, -4.5, -1.3], "r²SCAN+rVV10": [-11.0, -6.1, -2.7], "optB88-vdW": [-8.5, -4.0, -0.9], "RPBE": [-0.6, 2.5, 4.7], "range": [10.4, 8.6, 7.4], "range_without_RPBE": [2.5, 2.1, 1.8]}}, "in_rev-vdW-DF2": {"bonded": "Al to 3 Al and 1 Zr; H to 1 Al; I to 1 Al (×2)", "bonds_to_the_slab_Å": {"Al1–Al(s)": [2.65, 2.88, 3.05], "Al1–Zr(s)": [2.79], "H2–Al(s)": [1.75], "I3–Al(s)": [2.88], "I4–Al(s)": [2.96]}, "own_bonds_Å": {"Al1–H2": 1.8, "Al1–I3": 2.71, "Al1–I4": 2.65}, "bader_charge_e": -1.2, "bader_charges_e": {"Al1": 1.06, "H2": -0.85, "I3": -0.7, "I4": -0.71}, "work_function_eV": {"clean": 4.21, "with_it": 4.42}, "d_band_centre_of_the_bonded_atoms_when_clean_eV": 1.24, "largest_move_of_a_slab_atom_Å": 0.12, "wavenumbers_cm-1": "25 33 41 60 74 96 187 250 318 604 1042 1279", "poses_and_their_eV_above_it_on_the_structures_mesh": [["Al to 3 Al and 1 Zr; H to 1 Al; I to 1 Al (×2)", 0.0], ["Al to 2 Al and 1 Zr; H to 1 Al and 1 Zr; I to 1 Al (×2)", 0.51]], "structure_Å": "Al1 0.00 0.00 1.28; H2 -1.75 0.16 1.70; I3 0.51 2.20 2.78; I4 0.64 -2.13 2.71; Zr(s) 0.26 0.10 -1.50; Al(s) -0.23 2.58 0.03; Al(s) -2.29 0.55 0.09; Al(s) 0.85 -2.52 -0.21"}, "run_times": ["a search for a fragment's poses with the learned potential PET-MAD (88 atoms): 485 s on 16 vCPUs (AMD EPYC).", "relaxations with a learned potential, and not DFT (88 atoms): 36 s on one shared H100.", "rev-vdW-DF2 relaxation of a slab, 5 runs (84 to 88 atoms): 34 to 143 s each on 16 vCPUs (AMD EPYC, Intel Xeon).", "rev-vdW-DF2 single point on a slab, with a search for lower electronic states, 3 runs (84 to 88 atoms): 63 to 294 s each on 16 vCPUs (AMD EPYC, Intel Xeon).", "r²SCAN+rVV10 single point on a slab, with a search for lower electronic states, 2 runs (84 to 88 atoms): 99 to 147 s each on 16 vCPUs (AMD EPYC).", "optB88-vdW single point on a slab, with a search for lower electronic states, 2 runs (84 to 88 atoms): 56 to 85 s each on 16 vCPUs (AMD EPYC, Intel Xeon).", "RPBE single point on a slab, with a search for lower electronic states, 2 runs (84 to 88 atoms): 31 to 63 s each on 16 vCPUs (AMD EPYC, Intel Xeon).", "rev-vdW-DF2 force constants of an adsorbate by finite differences in the DFT code (88 atoms): 424 s on 16 vCPUs (Intel Xeon)."]}